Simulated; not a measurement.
{"formula": "Tl2Cu2Hf3Se8", "space_group": "C2/m", "property": "surface energy and band edges", "of": {"face": "(2 0 -1)", "termination": "Tl, with Se at 1.56 Å beneath it as cut"}, "method": {"name": "r²SCAN+rVV10 on a slab, with HSE06 for the band edges that are marked so", "program": "dft", "known_error": "In our tests on ten faces, ionisation energies were on average 0.4 eV off in HSE06 and 0.8 in r²SCAN, and up to 1.1 and 1.7 too low (MgO), and seven faces' affinities 0.3 and 0.4 eV off on average, and up to 0.9 and 1.2; the surface energy is untested."}, "notes": ["The cut isn't flat, but goes round some atoms.", "The cut breaks 16.0 Tl–Se (3.27 to 3.64 Å) bonds per nm², for the two new faces together.", "The slab is bare and stoichiometric. A learned potential (PET-OMat) chose its cut and starting positions, from which r²SCAN+rVV10 relaxed it, with its middle held. A reconstruction may have been missed.", "The remaining notes are on the crystal's structure and ground state.", "r²SCAN+rVV10 puts Cu's and Ag's filled d levels too high, so such a compound's gap is typically 0.6 to 1.1 eV too narrow, and can close."], "structure": {"cell": {"a": 14.462, "b": 3.8, "c": 14.325, "beta": 113.88}, "sites": [["Tl", "4i", 0.1676, 0, 0.8009], ["Cu", "4i", 0.4586, 0, 0.8025], ["Hf", "2a", 0, 0, 0], ["Hf", "4i", 0.1562, 0, 0.3802], ["Se", "4i", 0.1448, 0, 0.1901], ["Se", "4i", 0.2003, 0, 0.5807], ["Se", "4i", 0.3906, 0, 0.041], ["Se", "4i", 0.4814, 0, 0.6452]], "relaxed_in": "r²SCAN+rVV10", "starting_structure": "a calculated one from the Materials Project", "slab": {"atoms": 45, "thickness_A": 21.6, "surface_cell": {"a": 3.8, "b": 13.31, "gamma": 81.8}}}, "values": {"surface_energy_J_per_m2": 0.29, "ionisation_energy_eV": 4.34, "electron_affinity_eV": 3.56, "ionisation_energy_hse06_eV": 4.62, "electron_affinity_hse06_eV": 3.32, "gap_at_face_eV": 0.79, "tensile_surface_stress_averaged_over_directions_N_per_m": 0.1, "outer_atoms_move_out_from_slab_middle_A": {"Tl": -0.33}}, "ground_state": {"method": "r²SCAN+rVV10", "program": "dft", "energy_above_hull_meV_per_atom": 0, "magnetic_order": "none"}, "notes_on_the_results": {"notes": ["The values leave out spin–orbit coupling, which takes the crystal's gap from 0.79 to 0.75 eV, and can move both band edges.", "Another cut of this face gives 0.34 J/m²."]}, "run_times": {"this_property": ["The learned potential PET-OMat, first guess at the structure, which DFT may not use (15 atoms): 8 s on 4 vCPUs (AMD EPYC).", "The learned potential PET-OMat, screening and relaxations of candidate slabs, 3 runs (at most 128 atoms): from 32 s (1 face) to 3.6 min (14 faces) on 16 vCPUs, summing to 5.5 min.", "r²SCAN+rVV10 relaxation in a fixed cell, 2 runs (30 atoms, 12 k-points, cell with vacuum): 3.5 min (9 steps) and 8.8 min (7 steps) on 4 vCPUs.", "r²SCAN+rVV10 relaxation in a fixed cell, 6 runs (cell with vacuum): from 14 s (15 atoms, 18 k-points, 5 steps) to 68 s (45 atoms, 12 k-points, 4 steps) on 16 vCPUs, summing to 5.2 min.", "r²SCAN+rVV10 single point, 4 runs: from 19 s (15 atoms, 15 k-points, cell with vacuum) to 2.7 min (30 atoms, 24 k-points, cell with vacuum) on 4 vCPUs, summing to 7.0 min.", "r²SCAN+rVV10 single point, 11 runs: from 13 s (15 atoms, 32 k-points, cell with vacuum) to 75 s (45 atoms, 16 k-points, cell with vacuum) on 16 vCPUs, summing to 6.4 min.", "r²SCAN+rVV10 single point with band energies, 4 runs (cell with vacuum): from 61 s (30 atoms, 32 k-points, bands at 32 k-points) to 2.1 min (45 atoms, 24 k-points, bands at 24 k-points) on 16 vCPUs (AMD EPYC), summing to 6.4 min.", "r²SCAN+rVV10 single point with band energies, 2 runs (15 atoms, bands at 1 k-point): 20 s (48 k-points) and 23 s (64 k-points) on 4 vCPUs (AMD EPYC).", "HSE06 single point with band energies (15 atoms, 48 k-points, bands at 5 k-points): 80 s on 16 vCPUs (AMD EPYC).", "HSE06 single point, 4 runs (cell with vacuum): from 31 s (15 atoms, 15 k-points) to 2.6 min (30 atoms, 10 k-points) on 16 vCPUs (AMD EPYC), summing to 8.0 min.", "Together these used 10 vCPU-hours.", "These runs were for 4 cuts of its faces together."]}}